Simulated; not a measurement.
{"formula": "HgNpCl3", "space_group": "P-1", "property": "altermagnetism and spin splitting", "method": {"name": "r²SCAN+rVV10", "program": "dft", "known_error": "Its classing of a given order agreed with a second analysis for all 137 antiferromagnets in our tests, so it is as sure as the calculated order and structure."}, "notes": ["These values belong to the calculated collinear order, which may well not be the real one, and another order would have others.", "The values leave out spin–orbit coupling.", "The remaining notes are on the crystal's structure and ground state.", "A partly filled 5f shell has several states in r²SCAN, and a calculation can end in one that is up to 0.1 eV per atom above the lowest, with another gap and another ranking of the magnetic orders.", "The moments on neptunium are the spins alone, without the orbital moment, which opposes the spin and is usually as large or larger. The real moments on neptunium, and their order, may be quite different, or they may vanish.", "r²SCAN puts the filled 5f levels of neptunium too high and the empty ones too low, so the real gap may be much wider than r²SCAN's, as it was by 1.5 to 2 eV in our tests of three dioxides.", "With spin–orbit coupling a gap in r²SCAN+rVV10 is usually too narrow, so it needn't be nearer the real one than the gap without.", "r²SCAN+rVV10 can choose the wrong magnetic order, or give one to a crystal that really has none."], "caution": "The crystal's structure or ground state is in some doubt; see the notes after the results.", "structure": {"cell": {"a": 6.952, "b": 7.214, "c": 7.909, "alpha": 86.68, "beta": 124.12, "gamma": 112.12}, "sites": [["Hg", "2i", 0.2435, 0.4814, 0.0115], ["Np", "2i", 0.1497, 0.8113, 0.4644], ["Cl", "2i", 0.2315, 0.4616, 0.4992], ["Cl", "2i", 0.2319, 0.0504, 0.7727], ["Cl", "2i", 0.321, 0.0339, 0.249]], "relaxed_in": "r²SCAN+rVV10", "starting_structure": "a calculated one from the Alexandria database"}, "values": {"is_altermagnet": false, "largest_spin_moment_within_a_sphere_μB": 3.65}, "ground_state": {"method": "r²SCAN+rVV10", "program": "dft", "energy_above_hull_meV_per_atom": 161, "magnetic_order": "antiferromagnetic"}, "notes_on_the_results": {"notes": ["In the calculated order, spins are parallel out to 4.22 Å, and opposed in all of the Np–Np pairs at 4.31 Å and in all at 4.34 Å. The real crystal's pattern can be another.", "It isn't an altermagnet, since a translation takes one spin's atoms to the other's, which makes the two spins' bands the same at every k-point. None of the orders that were searched is one.", "The remaining notes are on the crystal's structure and ground state.", "The crystal's relaxation moved far from the starting structure.", "The crystal's strongest bonds, judged by their lengths, formed layers before its relaxation, and now form a three-dimensional network."]}}